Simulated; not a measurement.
{"property": "capture of carriers at a defect's level", "host": "β-Ga₂O₃", "formula": "Ga2O3", "space_group": "C2/m", "defect": "Ca on a site of Ga next to a vacancy of Ga", "symbol": "Ca_Ga–v_Ga", "level": "(0/-1)", "lies_on": "site 1 of Ga's 2 kinds (4 O at a mean 1.84 Å in the crystal) and site 2 of Ga's 2 kinds (6 O at a mean 2.00 Å in the crystal)", "series": ["Capture at the levels of Ca_Ga–v_Ga in β-Ga₂O₃", "Capture at the (0/-1) level of Ca_Ga in β-Ga₂O₃, alone and with a neighbouring defect", "Capture at the (0/-1) level of v_Ga in β-Ga₂O₃, alone and with a neighbouring defect"], "method": "Every value is calculated by DFT, and not measured, in our plane-wave PAW DFT code. Each is under its method's name: the screened hybrid HSE06; DD-r²SCAN, which is r²SCAN with a share of 1/ε∞ = 0.265 of unscreened exact exchange; the middle-range hybrid HISS; or plain r²SCAN, whose gap is too narrow. The cell has 170 sites, on r²SCAN's lattice, with one mean-value k-point and smooth cutoffs centred on 510 eV (HSE06 and HISS) and 540 eV (DD-r²SCAN and r²SCAN). Each charge's start came from a search of many sites, shapes and spins in r²SCAN and HSE06, on an earlier build. HSE06 relaxed those starts. To find two states that a downhill path joins, one charge's structure is then given the other charge and relaxed. Each method relaxed both states at those spins, and followed each along the line through the minima, with closed shells kept unpolarised. Lower electronic states were searched for at both minima's structures, and not at the other points. The points take a looser SCF tolerance than the default, which moved a test's energy by under 0.2 meV. Where the carrier leaves its orbital on the defect, the difference of the two curves is extended as a straight line. Levels have Kumagai and Oba's correction (Phys. Rev. B 89, 195205), and count from that method's own band edges. The ions beyond the cell are added, as a second vibration that a point charge displaces, to the relaxation energies, Huang–Rhys factors, light, barriers and cross-sections. Cross-sections follow Alkauskas, Yan and Van de Walle (Phys. Rev. B 90, 075202), on each method's anharmonic curves. All take HSE06's electron–phonon coupling with the bands within 26 meV of the edge, uncorrected for the cell's charge, and a point charge's Sommerfeld factor at HSE06's harmonic mean mass. That analysis is by our own code. There is no spin–orbit coupling, dispersion term, vibrational entropy or narrowing of the gap by vibrations.", "lab_check": {"result": "This kind missed most of the marks that were set before it was compared with measurements. Only its levels passed. The figures are HSE06's, mostly for Si, Ge and GaN, and no gate oxide or silicon nitride was checked.", "levels": "Passed in HSE06 and DD-r²SCAN, and missed in the other two. 55 of 57 were found, and missed by 0.13 eV on average (10% of the gap), and by up to 0.67. DD-r²SCAN's missed by 0.13, HISS's by 0.18 and r²SCAN's by 0.28. Differences within a host missed by 0.14 eV, which is 90% of their mean size, though those over 0.2 eV had the right sign in 93% of pairs. The only three in oxides (Ga₂O₃ and ZnO) were all about 0.4 eV too shallow (34 to 71% of their depth). HSE06's gaps of GaN and AlN are 8% too narrow, and the other hybrids' 5 to 16% too wide. Oxides' gaps may be further off.", "relaxation_energies": "Missed. 20 were too large by 0.17 eV on average (53% of the measured mean), as an offset and not a factor, and the other hybrids' were larger still. In GaN about 0.07 eV of that comes from how the measured ones are defined. Changes within a host were good to 28%, and those over 0.1 eV had the right sign in 96% of pairs. Ten phonon energies were 37% too low, largely as they leave out the ions beyond the cell.", "light": "Missed. All 16 energies were too low, by 0.45 eV on average (17%; DD-r²SCAN's missed by 12% and HISS's by 11%) and by up to 1.3 in ZnO, though changes over 0.2 eV within a host all had the right sign. Ten widths in GaN were within 11% on average, but their order was unreliable.", "cross_sections": "Missed badly. 30 of 44 got a value. The 16 that release under three times their relaxation energy were off by a median factor of 10, and by up to 10⁵. The other 14 were off by a median factor of about 6,000, and by up to 10¹⁰ or more, nearly all too low, as were all 7 at attractive centres.", "barriers": "Missed. The cross-sections' own had a value for only 11, which missed by 0.02 eV on average, or as much as their size. Of the 16 classical barriers on the curves, 8 were under 0.1 eV, and the rest were 0.12 to 2.3 eV. So a high barrier or a small cross-section here doesn't show that the real capture is slow."}, "known_error": "A random sample, of 69 levels of 25 defects, was repeated in HSE06 in a cell about twice as large, at one k-point. In gaps over 2 eV the levels moved by 0.3% of the gap on average, the relaxation energies by 1.5% of their mean and the barriers by 5% of theirs. In narrower gaps those were 1.3%, 7% and 27%, the last mostly in a few cases. Cross-sections typically moved under twofold, but at worst by over 10⁵ (in Ge). By the later, fuller set of those repeats, about one in nine distances between the minima, and one in seven Huang–Rhys factors, moved by 10% or more. Searching 26 crossings in all coordinates changed their barriers by about 20% of their mean, and lowered 5 by over 0.1 eV. In a small cell, VASP's HSE06 repeated 172 sums of the two relaxation energies to 0.3% of their mean in the wider gaps, and to 0.5% in the narrower. In one more it ended in another electronic state, and was 55% higher. A barrier that rests on an extended curve is rough. Searching 61 defects again, with three times the random moves, found a lower state at 7 of their 183 stable charges (4%).", "definitions": "Q is the mass-weighted distance along the straight line from the higher charge's minimum (x = 0) to the lower's (x = 1). A charge's relaxation energy is its energy at the other's structure above its own minimum. Its phonon energy is from the cell's curvature along Q about that minimum, and its Huang–Rhys factor counts the phonons in its relaxation. A barrier on the curves is the least classical energy at which the two states meet, with the carrier at its band's edge. Tunnelling or a crossing off the line can make a real activation energy far lower, and a repulsive centre's field adds to it. Marcus's is (released − λ)²/4λ, for the mean relaxation energy λ, where the two are within twofold. A capture is inverted if it releases more than the final charge's relaxation energy. Light's energies are vertical ones, between the level and that band's edge. They're given where they lie in the gap and both charges keep the carrier on the defect, and don't show that it glows. A width is at half height, for a Gaussian. It takes one vibration along the line for all those in the cell, and so is narrower than they would give wherever soft and stiff ones both take part. A cross-section is for direct capture by many phonons alone, into one final structure, and is the coefficient over √(3kT/m), with the density-of-states mass. It leaves out capture through excited or hydrogen-like states, other vibrations, Auger capture and light, so a real one can be far larger. The carrier is taken to be in its band, though many oxides trap holes by themselves. A host's atom between the sites, with an empty site beside it, has sometimes just swung aside by about 1 Å, with its bonds whole. A small v is a vacancy.", "notes_with_values_in_HSE06_unless_they_name_another_method": ["In this host HSE06 traps a hole with no defect, about 0.24 eV from its band's edge. So a defect binds one only by as much as its level is deeper than that.", "Some of these results are doubtful; see the notes after them."], "band_gap_eV": {"HSE06": 4.21, "DD-r²SCAN": 5.54, "HISS": 5.39, "r²SCAN": 3.02}, "level_above_valence_band_eV": {"HSE06": 1.69, "DD-r²SCAN": 2.52, "HISS": 2.35, "r²SCAN": 0.9}, "distance_between_the_minima_u½Å": {"HSE06": 2.77, "DD-r²SCAN": 2.77, "HISS": 2.75, "r²SCAN": 2.5}, "longest_move_of_an_atom_Å": {"HSE06": 0.22, "DD-r²SCAN": 0.19, "HISS": 0.17, "r²SCAN": 0.23}, "part_of_each_relaxation_energy_from_ions_beyond_the_cell_eV": 0.3, "states": [{"charge": 0, "net_spin_μB": 2, "structure_in_HSE06": "One Ca lies 0.34 Å from a 6-fold site of Ga, with 6 O at 2.16 to 2.43 Å. A 4-fold site of Ga is empty, 2.98 Å from the Ca. Of the host's other atoms, these have drawn together: O–O from 2.95 to 1.29 Å. Of the host's other atoms, these have drawn apart: Ga–O from 1.94 to 2.91 Å.", "relaxation_energy_eV": {"HSE06": 1.12, "DD-r²SCAN": 1.3, "HISS": 1.36, "r²SCAN": 0.73}, "phonon_energy_meV": {"HSE06": 31, "DD-r²SCAN": 33, "HISS": 34, "r²SCAN": 28}, "Huang_Rhys_factor": {"HSE06": 30.0, "DD-r²SCAN": 34.0, "HISS": 35.0, "r²SCAN": 19.0}}, {"charge": -1, "net_spin_μB": 1, "structure_in_HSE06": "One Ca lies 0.50 Å from a 6-fold site of Ga, with 7 O at 2.16 to 2.83 Å. A 4-fold site of Ga is empty, 2.84 Å from the Ca. Of the host's other atoms, these have drawn together: O–O from 2.95 to 1.29 Å. Of the host's other atoms, these have drawn apart: Ga–O from 1.94 to 2.88 Å.", "relaxation_energy_eV": {"HSE06": 1.32, "DD-r²SCAN": 1.41, "HISS": 1.46, "r²SCAN": 1.04}, "phonon_energy_meV": {"HSE06": 35, "DD-r²SCAN": 36, "HISS": 37, "r²SCAN": 33}, "Huang_Rhys_factor": {"HSE06": 33.0, "DD-r²SCAN": 34.0, "HISS": 35.0, "r²SCAN": 26.0}}], "electron_capture": {"reaction": "Ca_Ga–v_Ga(0) + e⁻ → Ca_Ga–v_Ga(-1)", "centre": "neutral", "energy_released_eV": {"HSE06": 2.52, "DD-r²SCAN": 3.02, "HISS": 3.04, "r²SCAN": 2.12}, "barrier_rests_on_an_extended_curve_in": "HSE06, DD-r²SCAN and r²SCAN", "Marcus's_barrier_eV": {"HSE06": 0.35, "DD-r²SCAN": 0.51, "HISS": 0.47, "r²SCAN": 0.44}, "emitted_light_eV": {"HSE06": 1.2, "DD-r²SCAN": 1.61, "HISS": 1.58, "r²SCAN": 1.09}, "its_width_at_0_K_eV": {"HSE06": 0.57, "DD-r²SCAN": 0.59, "HISS": 0.6, "r²SCAN": 0.5}, "absorbed_light_that_frees_the_carrier_eV": {"HSE06": 3.64, "DD-r²SCAN": 4.32, "HISS": 4.4, "r²SCAN": 2.85}, "direct_multiphonon_cross_section_at_300_K_cm²": {"HSE06": 3.1e-20, "DD-r²SCAN": 3.6e-22, "HISS": 6.7e-22, "r²SCAN": 1.3e-20}, "its_range_among_the_hybrids_in_decades": 1.9, "in_HSE06": {"coupling_eV_per_u½Å": 0.0018, "coupling_taken_at": "Ca_Ga–v_Ga(-1)", "Sommerfeld_factor_at_300_K": 1.0, "coefficient_at_300_K_cm³_per_s": 6.9e-13, "cross_section_cm²": {"150 K": 7.8e-21, "450 K": 1.1e-19}, "its_activation_energy_near_300_K_eV": 0.07}}, "hole_capture": {"reaction": "Ca_Ga–v_Ga(-1) + h⁺ → Ca_Ga–v_Ga(0)", "centre": "attractive", "energy_released_eV": {"HSE06": 1.69, "DD-r²SCAN": 2.52, "HISS": 2.35, "r²SCAN": 0.9}, "barrier_rests_on_an_extended_curve_in": "HSE06, DD-r²SCAN, HISS and r²SCAN", "barrier_on_the_curves_eV": {"r²SCAN": 0.02}, "Marcus's_barrier_eV": {"HSE06": 0.04, "DD-r²SCAN": 0.25, "HISS": 0.16, "r²SCAN": 0.0}, "emitted_light_eV": {"HSE06": 0.56, "DD-r²SCAN": 1.22, "HISS": 0.99, "r²SCAN": 0.17}, "its_width_at_0_K_eV": {"DD-r²SCAN": 0.54, "HISS": 0.56}, "absorbed_light_that_frees_the_carrier_eV": {"HSE06": 3.01, "DD-r²SCAN": 3.93, "HISS": 3.81, "r²SCAN": 1.93}, "doubts_on_the_cross_section": "With the coupling at Ca_Ga–v_Ga(-1) instead, HSE06 gives 1.7e-15 cm². A value over 1.1e-14 cm² passes what s-wave scattering allows at 300 K, so it only shows that the capture is very fast.", "direct_multiphonon_cross_section_at_300_K_cm²": {"HSE06": 2.9e-14, "DD-r²SCAN": 1e-16, "HISS": 1.8e-15, "r²SCAN": 2.2e-13}, "its_range_among_the_hybrids_in_decades": 2.5, "in_HSE06": {"coupling_eV_per_u½Å": 0.018, "coupling_taken_at": "Ca_Ga–v_Ga(0)", "Sommerfeld_factor_at_300_K": 28.0, "coefficient_at_300_K_cm³_per_s": 1.7e-07, "cross_section_cm²": {"150 K": 3.6e-14, "450 K": 3e-14}, "its_activation_energy_near_300_K_eV": 0.0}}, "agreement_between_methods": {"the_level_lies": {"in the gap's lower half": "HSE06, DD-r²SCAN, HISS and r²SCAN"}, "the_lower_barrier_on_the_curves_is": {"the hole's": "HSE06, DD-r²SCAN, HISS and r²SCAN"}, "the_electron's_capture_is": {"inverted": "HSE06, DD-r²SCAN, HISS and r²SCAN"}, "the_hole's_capture_is": {"inverted": "HSE06, DD-r²SCAN, HISS and r²SCAN"}, "range_of_λ_among_the_hybrids_as_percent_of_its_mean": 14}, "atoms_in_HSE06": {"orbital_that_takes_the_carrier": "By Löwdin's projections at x = 0.5 and one k-point, which can make like atoms differ, it has 74% on O3 (mostly p) and 6% on O5 (mostly p), and 1% on the half of the atoms that is furthest from the defect.", "bonds_and_near_distances_that_change_most_Å_from_0_to_-1": ["O3–Ca1 3.115 → 2.835", "Ga2–O3 1.969 → 1.821", "O9–Ca1 2.428 → 2.540", "Ga1–O3 1.886 → 1.775", "Ga2–O10 1.966 → 2.070", "O8–Ca1 2.344 → 2.434", "O3–O4 3.187 → 3.259", "O3–O1 2.874 → 2.904", "O4–O1 2.717 → 2.738"], "shortest_distances_between_a_vacancy's_neighbours_Å": ["O–O 1.29 → 1.29 (2.95 in the perfect crystal)", "O–O 2.72 → 2.74 (2.96 in the perfect crystal)", "O–O 2.87 → 2.85 (2.95 in the perfect crystal)", "O–O 2.87 → 2.90 (3.04 in the perfect crystal)", "O–O 3.04 → 3.04 (3.20 in the perfect crystal)", "O–O 3.19 → 3.26 (2.96 in the perfect crystal)"], "columns": "atom | place at x = 0, in Å from the defect's middle | move to x = 1, in Å | moments at x = 0 and 1, in μB | Bader charges likewise", "nearest_atoms": ["Ca1 | 0.09 -0.71 1.31 | -0.05 -0.01 -0.17 | 0.01 0.01 | 1.61 1.61", "O1 | -0.46 1.87 -1.10 | -0.01 0.04 -0.01 | 0.45 0.45 | -0.36 -0.36", "O2 | 0.02 1.27 -0.07 | 0.01 0.05 -0.02 | 0.47 0.47 | -0.39 -0.39", "O3 | -1.13 -0.89 -1.55 | -0.01 -0.01 0.12 | 0.82 0.00 | -0.76 -1.32", "O4 | 1.37 0.69 -2.73 | 0.01 0.01 -0.01 | 0.01 0.01 | -1.30 -1.30", "O5 | -2.05 -0.81 1.09 | -0.06 0.00 0.21 | 0.05 0.00 | -1.34 -1.36", "O6 | 0.47 -2.59 0.31 | 0.04 -0.05 -0.03 | 0.01 0.00 | -1.36 -1.37", "O7 | 2.07 -0.76 2.36 | -0.05 -0.01 -0.04 | 0.00 0.00 | -1.37 -1.37", "O8 | -0.12 0.89 3.01 | -0.01 -0.02 -0.03 | 0.00 0.00 | -1.36 -1.35", "O9 | -0.12 -2.43 3.02 | -0.01 -0.01 -0.01 | 0.00 0.00 | -1.35 -1.35", "Ga1 | -0.06 -2.44 -1.39 | -0.08 0.07 -0.02 | 0.01 0.00 | 1.97 1.95", "Ga2 | -3.06 -0.82 -1.94 | 0.15 -0.01 0.07 | 0.01 0.00 | 2.04 2.02", "O10 | -4.90 -0.79 -2.62 | 0.06 0.00 0.01 | 0.00 0.00 | -1.35 -1.34"]}, "curves_in_HSE06": {"columns": "x | Q in u½Å | the cell's energy in eV above its own minimum, of Ca_Ga–v_Ga(0) | of Ca_Ga–v_Ga(-1). Brackets mark a point that the curve leaves out, as one charge's electrons are changing their state there or before it, and a dash one that wasn't obtained.", "points": ["-1.66 | -4.60 | 2.606 | –", "-1.23 | -3.40 | 1.405 | –", "-0.81 | -2.24 | 0.604 | (2.823)", "-0.40 | -1.10 | 0.144 | 1.945", "0.00 | 0.00 | 0.000 | 1.024", "0.25 | 0.69 | 0.056 | 0.585", "0.50 | 1.39 | 0.220 | 0.264", "0.75 | 2.08 | 0.485 | 0.067", "1.00 | 2.77 | 0.826 | 0.000", "1.36 | 3.78 | (1.338) | 0.148", "1.72 | 4.78 | – | 0.612", "2.08 | 5.77 | – | 1.414", "2.45 | 6.78 | – | 2.617"]}, "host_crystal": {"primitive_cell_Å": ["0.0000 3.0398 0.0000", "-1.3888 0.0000 5.6410", "6.1283 -1.5199 0.0022"], "supercell_matrix": [[-2, -2, -1], [-4, 1, 0], [1, -1, -2]], "nearest_image_Å": 12.6, "means_over_directions_in_r²SCAN": {"optical_permittivity": 3.78, "static_permittivity": 11.0, "mean_longitudinal_optical_phonon_meV": 80}, "masses_of_one_band_and_valley_in_HSE06": {"electron": {"density_of_states": 0.27, "harmonic_mean": 0.27}, "hole": {"density_of_states": 3.7, "harmonic_mean": 3.6}}}, "notes_on_the_results": {"notes_with_values_in_HSE06_unless_they_name_another_method": ["The search for starts, in HSE06 or r²SCAN, met a state well under its own lowest Ca_Ga–v_Ga(0), at this charge or another, in which the host had rearranged further or another defect had formed. That state wasn't taken as a start.", "In r²SCAN the search's lowest Ca_Ga–v_Ga(0) had a net spin of 0 μB, but that method's values here are at HSE06's spin."]}, "run_times": ["HSE06 relaxation and search for lower electronic states in our DFT code, 3 runs (169 atoms): 28 to 47 s each on one H100.", "HSE06 in our DFT code: both charges' relaxations, the points of both curves, and the searches for lower electronic states (169 atoms): 241 s on one H100.", "HSE06 relaxation of the perfect supercell, and band edges in the primitive cell, in our DFT code (170 atoms): 19 s on one H200.", "HSE06 electron–phonon couplings with the band edges in our DFT code (169 atoms): 213 s on one H100.", "DD-r²SCAN in our DFT code: both charges' relaxations, the points of both curves, and the searches for lower electronic states (169 atoms): 393 s on one H100.", "DD-r²SCAN relaxation of the perfect supercell, and band edges in the primitive cell, in our DFT code (170 atoms): 17 s on one H200.", "HISS in our DFT code: both charges' relaxations, the points of both curves, and the searches for lower electronic states (169 atoms): 334 s on one H100.", "HISS relaxation of the perfect supercell, and band edges in the primitive cell, in our DFT code (170 atoms): 51 s on one H200.", "r²SCAN in our DFT code: both charges' relaxations, the points of both curves, and the searches for lower electronic states (169 atoms): 1,240 s on 32 vCPUs (AMD EPYC 9755).", "r²SCAN relaxation of the perfect supercell, and band edges in the primitive cell, in our DFT code (170 atoms): 20 s on 32 vCPUs (AMD EPYC)."]}